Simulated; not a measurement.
{"series": "dissociative adsorption, as the site changes (reaction: SiH₄(g) → SiH₃* + H*; crystal: Ge; face: (001)-2×1; cover of the other sites: none)", "what_changes": "the site", "about": "These values are gathered from the members' own records, and the series may have further members that aren't given here. A pair of members is compared in the methods that have both. The methods disagree on it if two put it in opposite orders, each by more than any stated margin, and it's otherwise too close to tell if one is within that margin. Signs are counted likewise. A percentage is null where the mean size is within the margin. Agreement between methods doesn't show that they're right.", "quantities": [{"quantity": "the barrier from the lowest earlier minimum on the surface to the saddle, in eV", "methods_and_checks": ["Plane-wave PAW DFT on slabs in the DFT code, with no zero-point terms. A learned potential proposed the structures, r²SCAN+rVV10 converged them, and any other method is a single point on those. This sort of step missed our check against measurements. Against 3 measured activation energies of hydrides' and HCl's sticking on Si(001) and Ge(001), with zero-point terms added and the lowest of our mechanisms for each, r²SCAN+rVV10 was off by 0.33 eV on average (98% of their mean size), and too low in each. On the same structures the error was 0.26 eV (77%) in HSE06-D3(BJ), 0.21 eV (62%) in rev-vdW-DF2, 0.19 eV (57%) in RPBE. An apparent activation energy of sticking is only a rough measure of the saddle's energy from the gas. RPBE has no dispersion term, so can put a state that dispersion binds, as it does a large adsorbed molecule, far too high. The methods' agreement is therefore also counted without it."], "members": [{"member": "at neighbouring atoms of two dimers in one row (bare Ge and bare Ge)", "note": "Its own record lists a doubt.", "r²SCAN+rVV10": 0.61, "HSE06-D3(BJ)": 0.73, "rev-vdW-DF2": 0.62, "RPBE": 0.48}, {"member": "at the two atoms of one dimer (bare Ge and bare Ge)", "r²SCAN+rVV10": 0.57, "HSE06-D3(BJ)": 0.68, "rev-vdW-DF2": 0.68, "RPBE": 0.54}], "agreement": {"margin": 0.03, "all methods but RPBE": {"on_each_member's_sign": {"agree": 2, "disagree": 0}, "on_each_pair's_order": {"agree": 0, "disagree": 1}}, "all methods": {"on_each_member's_sign": {"agree": 2, "disagree": 0}, "on_each_pair's_order": {"agree": 0, "disagree": 1}}, "HSE06-D3(BJ) against r²SCAN+rVV10": {"on_each_member's_sign": {"agree": 2, "disagree": 0}, "on_each_pair's_order": {"agree": 1, "disagree": 0}, "mean_difference": 0.115, "mean_absolute_difference_as_percent_of_the_mean_size": 19.5, "mean_absolute_difference_in_changes_between_members_as_percent_of_their_mean_size": 25.0}, "rev-vdW-DF2 against r²SCAN+rVV10": {"on_each_member's_sign": {"agree": 2, "disagree": 0}, "on_each_pair's_order": {"agree": 0, "disagree": 1}, "mean_difference": 0.06, "mean_absolute_difference_as_percent_of_the_mean_size": 10.2, "mean_absolute_difference_in_changes_between_members_as_percent_of_their_mean_size": 250.0}, "RPBE against r²SCAN+rVV10": {"on_each_member's_sign": {"agree": 2, "disagree": 0}, "on_each_pair's_order": {"agree": 0, "disagree": 1}, "mean_difference": -0.08, "mean_absolute_difference_as_percent_of_the_mean_size": 13.6, "mean_absolute_difference_in_changes_between_members_as_percent_of_their_mean_size": 250.0}}}, {"quantity": "the largest rise on the whole way from the reactants to the products, any desorption included, in eV", "methods_and_checks": ["Plane-wave PAW DFT on slabs in the DFT code, with no zero-point terms. A learned potential proposed the structures, r²SCAN+rVV10 converged them, and any other method is a single point on those. This sort of step missed our check against measurements. Against 3 measured activation energies of hydrides' and HCl's sticking on Si(001) and Ge(001), with zero-point terms added and the lowest of our mechanisms for each, r²SCAN+rVV10 was off by 0.33 eV on average (98% of their mean size), and too low in each. On the same structures the error was 0.26 eV (77%) in HSE06-D3(BJ), 0.21 eV (62%) in rev-vdW-DF2, 0.19 eV (57%) in RPBE. An apparent activation energy of sticking is only a rough measure of the saddle's energy from the gas. RPBE has no dispersion term, so can put a state that dispersion binds, as it does a large adsorbed molecule, far too high. The methods' agreement is therefore also counted without it."], "members": [{"member": "at neighbouring atoms of two dimers in one row (bare Ge and bare Ge)", "note": "Its own record lists a doubt.", "r²SCAN+rVV10": 0.61, "HSE06-D3(BJ)": 0.73, "rev-vdW-DF2": 0.62, "RPBE": 0.7}, {"member": "at the two atoms of one dimer (bare Ge and bare Ge)", "r²SCAN+rVV10": 0.57, "HSE06-D3(BJ)": 0.68, "rev-vdW-DF2": 0.68, "RPBE": 0.75}], "agreement": {"margin": 0.03, "all methods but RPBE": {"on_each_member's_sign": {"agree": 2, "disagree": 0}, "on_each_pair's_order": {"agree": 0, "disagree": 1}}, "all methods": {"on_each_member's_sign": {"agree": 2, "disagree": 0}, "on_each_pair's_order": {"agree": 0, "disagree": 1}}, "HSE06-D3(BJ) against r²SCAN+rVV10": {"on_each_member's_sign": {"agree": 2, "disagree": 0}, "on_each_pair's_order": {"agree": 1, "disagree": 0}, "mean_difference": 0.115, "mean_absolute_difference_as_percent_of_the_mean_size": 19.5, "mean_absolute_difference_in_changes_between_members_as_percent_of_their_mean_size": 25.0}, "rev-vdW-DF2 against r²SCAN+rVV10": {"on_each_member's_sign": {"agree": 2, "disagree": 0}, "on_each_pair's_order": {"agree": 0, "disagree": 1}, "mean_difference": 0.06, "mean_absolute_difference_as_percent_of_the_mean_size": 10.2, "mean_absolute_difference_in_changes_between_members_as_percent_of_their_mean_size": 250.0}, "RPBE against r²SCAN+rVV10": {"on_each_member's_sign": {"agree": 2, "disagree": 0}, "on_each_pair's_order": {"agree": 0, "disagree": 1}, "mean_difference": 0.135, "mean_absolute_difference_as_percent_of_the_mean_size": 22.9, "mean_absolute_difference_in_changes_between_members_as_percent_of_their_mean_size": 225.0}}}, {"quantity": "the saddle's energy from the gas, in eV", "methods_and_checks": ["Plane-wave PAW DFT on slabs in the DFT code, with no zero-point terms. A learned potential proposed the structures, r²SCAN+rVV10 converged them, and any other method is a single point on those. This sort of step missed our check against measurements. Against 3 measured activation energies of hydrides' and HCl's sticking on Si(001) and Ge(001), with zero-point terms added and the lowest of our mechanisms for each, r²SCAN+rVV10 was off by 0.33 eV on average (98% of their mean size), and too low in each. On the same structures the error was 0.26 eV (77%) in HSE06-D3(BJ), 0.21 eV (62%) in rev-vdW-DF2, 0.19 eV (57%) in RPBE. An apparent activation energy of sticking is only a rough measure of the saddle's energy from the gas. RPBE has no dispersion term, so can put a state that dispersion binds, as it does a large adsorbed molecule, far too high. The methods' agreement is therefore also counted without it."], "members": [{"member": "at neighbouring atoms of two dimers in one row (bare Ge and bare Ge)", "note": "Its own record lists a doubt.", "r²SCAN+rVV10": 0.24, "HSE06-D3(BJ)": 0.25, "rev-vdW-DF2": 0.33, "RPBE": 0.7}, {"member": "at the two atoms of one dimer (bare Ge and bare Ge)", "r²SCAN+rVV10": 0.2, "HSE06-D3(BJ)": 0.2, "rev-vdW-DF2": 0.4, "RPBE": 0.75}], "agreement": {"margin": 0.03, "all methods but RPBE": {"on_each_member's_sign": {"agree": 2, "disagree": 0}, "on_each_pair's_order": {"agree": 0, "disagree": 1}}, "all methods": {"on_each_member's_sign": {"agree": 2, "disagree": 0}, "on_each_pair's_order": {"agree": 0, "disagree": 1}}, "HSE06-D3(BJ) against r²SCAN+rVV10": {"on_each_member's_sign": {"agree": 2, "disagree": 0}, "on_each_pair's_order": {"agree": 1, "disagree": 0}, "mean_difference": 0.005, "mean_absolute_difference_as_percent_of_the_mean_size": 2.3, "mean_absolute_difference_in_changes_between_members_as_percent_of_their_mean_size": 25.0}, "rev-vdW-DF2 against r²SCAN+rVV10": {"on_each_member's_sign": {"agree": 2, "disagree": 0}, "on_each_pair's_order": {"agree": 0, "disagree": 1}, "mean_difference": 0.145, "mean_absolute_difference_as_percent_of_the_mean_size": 65.9, "mean_absolute_difference_in_changes_between_members_as_percent_of_their_mean_size": 275.0}, "RPBE against r²SCAN+rVV10": {"on_each_member's_sign": {"agree": 2, "disagree": 0}, "on_each_pair's_order": {"agree": 0, "disagree": 1}, "mean_difference": 0.505, "mean_absolute_difference_as_percent_of_the_mean_size": 229.5, "mean_absolute_difference_in_changes_between_members_as_percent_of_their_mean_size": 225.0}}}, {"quantity": "the adsorption energy, in eV", "methods_and_checks": ["Plane-wave PAW DFT on slabs in the DFT code, with no zero-point terms. A learned potential proposed the structures, r²SCAN+rVV10 converged them, and any other method is a single point on those. This sort of step missed our check against measurements. Against 3 measured activation energies of hydrides' and HCl's sticking on Si(001) and Ge(001), with zero-point terms added and the lowest of our mechanisms for each, r²SCAN+rVV10 was off by 0.33 eV on average (98% of their mean size), and too low in each. On the same structures the error was 0.26 eV (77%) in HSE06-D3(BJ), 0.21 eV (62%) in rev-vdW-DF2, 0.19 eV (57%) in RPBE. An apparent activation energy of sticking is only a rough measure of the saddle's energy from the gas. RPBE has no dispersion term, so can put a state that dispersion binds, as it does a large adsorbed molecule, far too high. The methods' agreement is therefore also counted without it."], "members": [{"member": "at neighbouring atoms of two dimers in one row (bare Ge and bare Ge)", "note": "Its own record lists a doubt.", "r²SCAN+rVV10": -0.37, "HSE06-D3(BJ)": -0.48, "rev-vdW-DF2": -0.28, "RPBE": 0.22}, {"member": "at the two atoms of one dimer (bare Ge and bare Ge)", "r²SCAN+rVV10": -0.37, "HSE06-D3(BJ)": -0.48, "rev-vdW-DF2": -0.28, "RPBE": 0.21}], "agreement": {"margin": 0.03, "all methods but RPBE": {"on_each_member's_sign": {"agree": 2, "disagree": 0}, "on_each_pair's_order": {"agree": 0, "disagree": 0, "too_close_to_tell": 1}}, "all methods": {"on_each_member's_sign": {"agree": 0, "disagree": 2}, "on_each_pair's_order": {"agree": 0, "disagree": 0, "too_close_to_tell": 1}}, "HSE06-D3(BJ) against r²SCAN+rVV10": {"on_each_member's_sign": {"agree": 2, "disagree": 0}, "on_each_pair's_order": {"agree": 0, "disagree": 0, "too_close_to_tell": 1}, "mean_difference": -0.11, "mean_absolute_difference_as_percent_of_the_mean_size": 29.7, "mean_absolute_difference_in_changes_between_members_as_percent_of_their_mean_size": null}, "rev-vdW-DF2 against r²SCAN+rVV10": {"on_each_member's_sign": {"agree": 2, "disagree": 0}, "on_each_pair's_order": {"agree": 0, "disagree": 0, "too_close_to_tell": 1}, "mean_difference": 0.09, "mean_absolute_difference_as_percent_of_the_mean_size": 24.3, "mean_absolute_difference_in_changes_between_members_as_percent_of_their_mean_size": null}, "RPBE against r²SCAN+rVV10": {"on_each_member's_sign": {"agree": 0, "disagree": 2}, "on_each_pair's_order": {"agree": 0, "disagree": 0, "too_close_to_tell": 1}, "mean_difference": 0.585, "mean_absolute_difference_as_percent_of_the_mean_size": 158.1, "mean_absolute_difference_in_changes_between_members_as_percent_of_their_mean_size": null}}}, {"quantity": "the reaction energy, in eV", "methods_and_checks": ["Plane-wave PAW DFT on slabs in the DFT code, with no zero-point terms. A learned potential proposed the structures, r²SCAN+rVV10 converged them, and any other method is a single point on those. This sort of step missed our check against measurements. Against 3 measured activation energies of hydrides' and HCl's sticking on Si(001) and Ge(001), with zero-point terms added and the lowest of our mechanisms for each, r²SCAN+rVV10 was off by 0.33 eV on average (98% of their mean size), and too low in each. On the same structures the error was 0.26 eV (77%) in HSE06-D3(BJ), 0.21 eV (62%) in rev-vdW-DF2, 0.19 eV (57%) in RPBE. An apparent activation energy of sticking is only a rough measure of the saddle's energy from the gas. RPBE has no dispersion term, so can put a state that dispersion binds, as it does a large adsorbed molecule, far too high. The methods' agreement is therefore also counted without it."], "members": [{"member": "at neighbouring atoms of two dimers in one row (bare Ge and bare Ge)", "note": "Its own record lists a doubt.", "r²SCAN+rVV10": -1.32, "HSE06-D3(BJ)": -1.35, "rev-vdW-DF2": -0.98, "RPBE": -0.64}, {"member": "at the two atoms of one dimer (bare Ge and bare Ge)", "r²SCAN+rVV10": -1.54, "HSE06-D3(BJ)": -1.6, "rev-vdW-DF2": -1.16, "RPBE": -0.83}], "agreement": {"margin": 0.03, "all methods but RPBE": {"on_each_member's_sign": {"agree": 2, "disagree": 0}, "on_each_pair's_order": {"agree": 1, "disagree": 0}}, "all methods": {"on_each_member's_sign": {"agree": 2, "disagree": 0}, "on_each_pair's_order": {"agree": 1, "disagree": 0}}, "HSE06-D3(BJ) against r²SCAN+rVV10": {"on_each_member's_sign": {"agree": 2, "disagree": 0}, "on_each_pair's_order": {"agree": 1, "disagree": 0}, "mean_difference": -0.045, "mean_absolute_difference_as_percent_of_the_mean_size": 3.1, "mean_absolute_difference_in_changes_between_members_as_percent_of_their_mean_size": 13.6}, "rev-vdW-DF2 against r²SCAN+rVV10": {"on_each_member's_sign": {"agree": 2, "disagree": 0}, "on_each_pair's_order": {"agree": 1, "disagree": 0}, "mean_difference": 0.36, "mean_absolute_difference_as_percent_of_the_mean_size": 25.2, "mean_absolute_difference_in_changes_between_members_as_percent_of_their_mean_size": 18.2}, "RPBE against r²SCAN+rVV10": {"on_each_member's_sign": {"agree": 2, "disagree": 0}, "on_each_pair's_order": {"agree": 1, "disagree": 0}, "mean_difference": 0.695, "mean_absolute_difference_as_percent_of_the_mean_size": 48.6, "mean_absolute_difference_in_changes_between_members_as_percent_of_their_mean_size": 13.6}}}]}